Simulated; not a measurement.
{"formula": "TiPO4", "space_group": "C2/c", "property": "magnetic ground state among collinear orders", "method": {"name": "r²SCAN+U (U = 1.4 eV on Ti)", "program": "dft", "known_error": "On oxides and halides with a U in our tests, it told rightly whether a magnet has a net moment or is an antiferromagnet in 158 of 184, missed measured ordered moments by 0.3 μB on average, and gave an order to 10 of 11 that really have none. Its competing phases and elements may have used any of our builds. Put on one zero, their energies agreed within 0.13 meV per atom in nine of ten, but about one magnetic run in fifty ended in another state."}, "notes": ["The moments are spins alone, and a site's is that within a sphere whose radius is about 0.4 of its atom's shortest bond.", "A label such as Ti1 counts that element's sites, in the structure's order.", "The crystal's structure is within 0.1 Å of space group R-3c.", "A U can give moments to a compound with one d electron that really has none, as it does the metal SrVO₃, and VO₂, whose ions really pair.", "With a U, an order of the d orbitals can distort a crystal far more than it really does."], "caution": "Some of these results are doubtful; see the notes after them.", "values": {"magnetic_order": "ferromagnetic", "kind_of_order_is_decided_in_this_method": false, "net_moment_μB_per_formula_unit": 1.0, "magnetisation_T": 0.16, "site_moments_μB": {"Ti1": 1.06, "Ti2": 0.54}, "list_of_orders": [{"order": "spins opposed in none of the Ti1–Ti2 pairs at 2.89 Å, all of the Ti2–Ti2 pairs at 4.39 Å, 1/3 of the Ti1–Ti2 pairs at 5.05 Å and all of the Ti2–Ti2 pairs at 5.11 Å", "energy_meV_per_magnetic_atom": -0.3}, {"order": "spins opposed in none of the Ti1–Ti2 pairs at 2.89 Å, all of the Ti2–Ti2 pairs at 4.39 Å, 1/3 of the Ti1–Ti2 pairs at 5.05 Å and half of the Ti2–Ti2 pairs at 5.11 Å", "energy_meV_per_magnetic_atom": -0.3}, {"order": "parallel spins", "energy_meV_per_magnetic_atom": 0}, {"order": "spins opposed in all of the Ti1–Ti2 pairs at 2.89 Å, all of the Ti2–Ti2 pairs at 4.39 Å, none of the Ti1–Ti2 pairs at 5.05 Å and none of the Ti2–Ti2 pairs at 5.11 Å", "energy_meV_per_magnetic_atom": 68}]}, "structure": {"cell": {"a": 14.497, "b": 8.703, "c": 8.419, "beta": 123.19}, "sites": [["Ti", "4c", 0.25, 0.25, 0], ["Ti", "8f", 0.1074, 0.2493, 0.1413], ["P", "4e", 0, 0.5427, 0.25], ["P", "8f", 0.1462, 0.1041, 0.5445], ["O", "8f", 0.0341, 0.146, 0.5053], ["O", "8f", 0.0565, 0.4454, 0.1784], ["O", "8f", 0.0914, 0.3506, 0.9047], ["O", "8f", 0.161, 0.1605, 0.3897], ["O", "8f", 0.167, 0.0715, 0.0595], ["O", "8f", 0.2315, 0.175, 0.7424]], "relaxed_in": "r²SCAN+U (U = 1.4 eV on Ti)", "starting_structure": "a calculated one from the Materials Project"}, "ground_state": {"method": "r²SCAN+U", "program": "dft", "energy_above_hull_meV_per_atom": 49}, "notes_on_the_results": {"notes": ["By their coarse meshes of k-points, the list's energies can be several meV off.", "The crystal's relaxation began in space group R-3c with 36 atoms in the primitive cell, and didn't keep that symmetry.", "The crystal lies 49 meV per atom above another structure of this formula, a measured one (COD 8103856) in space group Cmcm.", "The magnetic order is undecided, since the lowest states are too close to rank with confidence. One of them has opposed spins and no net moment, and the values are for another.", "No state is clearly lower than this one, of those found from 22 collinear starts. The list's distances and energies, per Ti, are from rougher runs with fewer k-points, on the structure relaxed from parallel spins. With the two compared states relaxed and with the full k-points, the best other state lies 0.4 meV per Ti lower. That is so slight that parallel spins are shown by convention. In the rougher runs, an opposed order at +0.1 meV per Ti has a gap in r²SCAN+U that is 0.25 eV wider than parallel spins'. The list leaves out further states, from +0.1 up.", "The electrons with a U may settle in several states, and this is the lowest that a search found in this cell. The orbitals with a U have less symmetry than the starting structure, and the atoms were free to follow. A run that starts from free atoms' orbitals, with high parallel spins, ends instead in a metal. That lies 27 meV per atom above the lowest state that a search of the orbitals finds, with both on a starting guess that a learned potential had relaxed and DFT hadn't."]}}